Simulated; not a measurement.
{"formula": "Pt2Ag2Au3", "space_group": "C2/m", "property": "relaxed structure and formation energy", "method": {"name": "r²SCAN", "program": "dft", "known_error": "On alloys and other crystals with few anions or none in our tests, it missed measured formation enthalpies by 0.05 eV per atom and volumes by 1.5% on average. Its competing phases and elements may have used any of our builds. Put on one zero, their energies agreed within 0.13 meV per atom in nine of ten, but about one magnetic run in fifty ended in another state."}, "notes": ["A learned potential took the relaxation's first steps, and DFT finished it. No distortion of lower symmetry was looked for, except any that an order of spins or orbitals brings, so the crystal may be unstable against one.", "The values with spin–orbit coupling rest on a further run, with no atom moved. All the others leave it out.", "The hull is built from a list of measured and predicted phases of these elements, in the same method. Most of those were relaxed by a learned potential and then loosely by DFT, which in a few left the potential's cell as it was.", "In our tests the cohesive energies of 22 transition metals missed by 0.4 eV per atom on average, and a compound carries its elements' errors in proportion.", "The states at the Fermi level are averaged over about 0.1 eV.", "A label such as Au1 counts that element's sites, in the structure's order.", "The formation energy is relative to fcc Pt, fcc Ag and fcc Au.", "Our list of phases has no other structure of this formula, so none was compared."], "values": {"formation_energy_eV_per_atom": -0.012, "energy_above_hull_meV_per_atom": 46, "cohesive_energy_eV_per_atom": 3.92, "band_gap_eV": 0.0, "states_at_fermi_level_per_eV_per_atom": 0.35, "unenhanced_sommerfeld_coefficient_mJ_per_K2_per_mol_of_atoms": 0.82, "density_g_per_cm3": 17.0, "volume_Å3_per_atom": 16.7, "magnetic_order": "none", "formation_energy_with_spin_orbit_eV_per_atom": -0.007, "band_gap_with_spin_orbit_eV": 0.0, "states_at_fermi_level_with_spin_orbit_per_eV_per_atom": 0.36, "dimensions_of_bonding": 3, "is_polar": false, "nearest_neighbours_Å": {"Ag–Ag": 2.81, "Pt–Au": 2.81}, "neighbours": {"Pt": "4 Au (1 at 2.81, 1 at 2.84 and 2 at 2.85 Å), 5 Ag (1 at 2.83, 2 at 2.86 and 2 at 2.88 Å) and 3 Pt (1 at 2.84 and 2 at 2.89 Å) [cuboctahedron]", "Ag": "1 Ag at 2.81 Å, 5 Pt (1 at 2.83, 2 at 2.86 and 2 at 2.88 Å) and 6 Au (3 at 2.86 and 3 at 2.91 Å) [cuboctahedron]", "Au1": "2 Pt at 2.84 Å, 6 Au (2 at 2.88 and 4 at 2.89 Å) and 4 Ag at 2.91 Å [cuboctahedron]", "Au2": "3 Pt (1 at 2.81 and 2 at 2.85 Å), 4 Ag (3 at 2.86 and 1 at 2.91 Å) and 5 Au (1 at 2.88, 2 at 2.89 and 2 at 2.95 Å) [cuboctahedron]"}, "lowest_mixture_of_other_formulas": [{"formula": "AgAu3", "space_group": "Pm-3m", "share_of_atoms": 0.571, "formation_energy_eV_per_atom": -0.06, "structure_is_from": "the Materials Project"}, {"formula": "PtAg", "space_group": "R-3m", "share_of_atoms": 0.286, "formation_energy_eV_per_atom": -0.082, "structure_is_from": "the Materials Project"}, {"formula": "Pt", "share_of_atoms": 0.143}], "energy_above_that_mixture_meV_per_atom": 46}, "structure": {"cell": {"a": 9.019, "b": 4.114, "c": 6.371, "beta": 98.39}, "sites": [["Pt", "4i", 0.1417, 0, 0.4276], ["Ag", "4i", 0.4265, 0, 0.2901], ["Au", "2a", 0, 0, 0], ["Au", "4i", 0.2862, 0, 0.8497]], "relaxed_in": "r²SCAN", "before_relaxation": {"source": "a calculated one from the Alexandria database", "space_group": "C2/m", "cell": {"a": 9.137, "b": 4.139, "c": 6.43, "beta": 98.33}, "sites": [["Pt", "4i", 0.1423, 0, 0.4285], ["Ag", "4i", 0.4267, 0, 0.2902], ["Au", "2a", 0, 0, 0], ["Au", "4i", 0.2864, 0, 0.8499]]}}, "notes_on_the_results": {"notes": ["No lower state came from starting with parallel spins."]}, "run_times": {"relaxation_and_ground_state": ["The learned potential PET-MAD, first guess at the structure, which DFT may not use (7 atoms): 14 s on 4 vCPUs (AMD EPYC).", "r²SCAN single point, 4 runs (7 atoms): from 10 s (72 k-points, spin-polarised) to 23 s (288 k-points, spin-polarised, light settings) on 4 vCPUs, summing to 69 s.", "r²SCAN single point (7 atoms, 784 k-points): 10 s on 16 vCPUs (AMD EPYC).", "r²SCAN relaxation, 2 runs (7 atoms): 8 s (784 k-points, 4 steps) and 13 s (360 k-points, 6 steps) on 16 vCPUs (AMD EPYC).", "r²SCAN single point with band energies (7 atoms, 400 k-points, bands at 546 k-points): 11 s on 16 vCPUs (AMD EPYC).", "r²SCAN single point with density of states (7 atoms, 192 k-points, 1,536-point k-mesh for the density of states): 10 s on 16 vCPUs (AMD EPYC).", "r²SCAN+SOC single point with density of states (7 atoms, 192 k-points, 1,536-point k-mesh for the density of states): 42 s on 16 vCPUs (Intel Xeon).", "Together these used 31 vCPU-minutes."]}}